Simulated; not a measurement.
{"formula": "CaCo2Ga", "space_group": "R-3m", "property": "Bader charges", "method": {"name": "r²SCAN, with Bader's analysis of the density", "program": "our DFT code", "known_error": "In our tests on over 100 crystals, our DFT code's and VASP's mean charges of an element differed by 0.01 e in the median, and by about 0.3 e at most, in perchlorates, where our DFT code's match a calculation with all the electrons."}, "notes": ["A Bader charge is not an oxidation state: in a salt it's usually smaller, and in an alloy it also counts how the atoms share the space.", "Our own script averages the atoms' charges, and gives any maximum of the density on a bond between two like atoms of a non-metal or metalloid to those atoms.", "Electrons between the atoms, as in an electride, count as an atom's unless the density has a maximum there.", "The remaining notes are on the crystal's structure and ground state.", "r²SCAN puts the magnetic metals Cr, Fe and Co too low in energy beside many of their compounds, so one that has been made can seem unstable, most of all where that element is among its competing phases.", "r²SCAN can give a metal moments that are too large, or that the real one lacks, and can choose the wrong order."], "caution": "The crystal's structure or ground state is in some doubt; see the notes after the results.", "values": {"mean_charges_e": {"Ca": 1.38, "Co": -0.54, "Ga": -0.3}, "mean_basin_volumes_Å3": {"Ca": 15.8, "Co": 19.3, "Ga": 20.9}}, "structure": {"cell": {"a": 4.132, "c": 15.286}, "sites": [["Ca", "3a", 0, 0, 0], ["Co", "6c", 0, 0, 0.1794], ["Ga", "3b", 0, 0, 0.5]], "relaxed_in": "r²SCAN", "starting_structure": "a calculated one from the Alexandria database"}, "ground_state": {"method": "r²SCAN", "program": "our DFT code", "energy_above_hull_meV_per_atom": 101, "magnetic_order": "antiferromagnetic", "kind_of_order_is_decided_in_this_method": false}, "notes_on_the_results": {"notes": ["The remaining notes are on the crystal's structure and ground state.", "The magnetic order is undecided, since the lowest states are too close to rank with confidence."]}, "run_times": {"this_property": ["Our DFT code, r²SCAN single point with Bader charges (8 atoms, 1,728 k-points, spin-polarised): 30 s on 16 vCPUs (AMD EPYC)."]}}